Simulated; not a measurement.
{"material": "NbO on InAlP₂(001)", "family": "metallic compounds on III–V and II–VI semiconductors", "design": {"semiconductor": "InAlP2", "face": "(001)", "contact": "NbO"}, "name": "NbO on InAlP₂(001)", "semiconductor": "InAlP2", "semiconductor_face": "(001)", "contact": "NbO", "contact_structure": "relaxed from COD 1010410", "contact_space_group": "Pm-3m", "spin": "none, so any magnetic order is left out", "terminating_element": null, "segregated_element": null, "method": "Periodic cells of alternating semiconductor and contact, each with two interfaces and its own orientation of the contact, which takes the strain. The learned potential PET-MAD chose each cell's endings and arrangement. Our DFT code then relaxed all but the semiconductor's middle in r²SCAN (PAW, 480 eV). A barrier joins r²SCAN's Fermi level to the bulk's HSE06 band edges through the electrostatic potential in that middle, with spin–orbit coupling in the valence edge. It and the interface energy are means of the cell's two interfaces. The interface energy is against the bulk semiconductor and the strained contact, whose strain energy is the learned potential's, at the chemical potentials given, which are in the middle of any range that is left free, and against the pure element for any added atoms. That with no reservoir has each cell at the potentials that favour it least, of those that the two crystals allow with the difference between the two mixed elements held as given. A relaxation has settled once its forces are under 0.12 eV/Å and the next step promises under 0.03 eV, or once they are under 0.35 eV/Å and two steps have gained under 0.03 eV.", "check_against_measurements": {"summary": "This method failed its comparison with measurements on such contacts. Against 47 published barriers of cleanly laid contacts on III–V crystals, nearly all pure metals and two on an antimony-covered face, it was 0.30 eV off (root mean square), and 0.19 eV too low on average. The difference between two contacts on one crystal was 0.22 eV off, which is worse than the 0.17 eV of predicting none, though the difference between two semiconductors under one metal did beat that. These compounds, the ordered alloys and interface energies are unchecked. So these values are this method's, and aren't known to be a real contact's.", "properties": {}}, "notes": ["every interface is clean and at 0 K; the search lets the outer 3 to 4 Å of each crystal mix, which for a reactive metal can take up most or all of the contact, as that may be only 11 Å thick", "the search is short and can miss the lowest arrangement, and the barriers have no image lowering or band bending", "the k-mesh is shifted to leave out the zone's centre, so states at a band's very edge aren't sampled; a negative barrier means that the Fermi level lies in the band, and its size is rough", "VASP supplied the band edges' small steps from the k-mesh to the true extrema, and the spin–orbit shift", "the two mixed elements' chemical potentials differ as the energies of formation of InP and AlP do, or as nearly as the contact allows", "InAlP₂ is an ordered crystal, which stands for the alloy with equal parts"], "caution": "Some of these results are doubtful; see the notes after them.", "electron_barrier_eV": 1.19, "hole_barrier_eV": 1.05, "hse06_band_gap_eV": 2.23, "interface_energy_J_per_m2": -0.16, "interface_energy_with_no_reservoir_J_per_m2": 1.7, "values_are": "means over the cells", "cells_without_a_result": 0, "barrier_standard_error_eV": 0.15, "barrier_standard_error_is": "from the difference between a cell's two interfaces", "chemical_potentials_against_the_elements_eV": {"In": -0.36, "Al": -1.1, "P": -0.36, "Nb": -2.22, "O": -2.22}, "cells": [{"contact_face": "(110)", "contact_strains_percent": [0.9, -4.9], "area_angstrom2": 96.6, "formula": "Al31In24Nb54O63P54", "electron_barrier_eV": 1.17, "hole_barrier_eV": 1.06, "interface_energy_J_per_m2": -0.36, "rough_electron_barriers_at_the_semiconductors_upper_and_lower_faces_from_the_field_in_its_middle_eV": [1.44, 0.9], "k_mesh": [4, 2, 1], "largest_force_eV_per_angstrom": 0.096, "relaxation_settled": true, "thickest_mixed_layer_angstrom": 1.4, "contact_atoms": 117, "contact_atoms_over_3.6_angstrom_from_the_semiconductors": 73, "structure_from_the_learned_potential": {"lattice_angstrom": [[8.024, 0.0, 0.0], [0.0, 12.035, 0.0], [-2.145, 5.924, 40.951]], "species": ["O", "O", "Nb", "Nb", "Nb", "Nb", "O", "O", "Nb", "Nb", "Nb", "Nb", "O", "O", "O", "O", "Nb", "Nb", "Nb", "Nb", "O", "O", "O", "O", "O", "O", "O", "O", "O", "Al", "Al", "Al", "Al", "Al", "Al", "O", "P", "P", "P", "P", "P", "P", "In", "In", "In", "In", "In", "In", "P", "P", "P", "P", "P", "P", "Al", "Al", "Al", "Al", "Al", "Al", "P", "P", "P", "P", "P", "P", "In", "In", "In", "In", "In", "In", "P", "P", "P", "P", "P", "P", "Al", "Al", "Al", "Al", "Al", "Al", "P", "P", "P", "P", "P", "P", "In", "In", "In", "In", "In", "In", "P", "P", "P", "P", "P", "P", "Al", "Al", "Al", "Al", "Al", "Al", "P", "P", "P", "P", "P", "P", "In", "In", "In", "In", "In", "In", "P", "P", "P", "P", "P", "P", "Al", "Al", "Al", "Al", "Al", "Al", "P", "P", "P", "P", "P", "P", "O", "Nb", "Nb", "O", "O", "Nb", "Nb", "O", "O", "Nb", "Nb", "O", "O", "O", "O", "Al", "Nb", "Nb", "Nb", "Nb", "O", "O", "O", "O", "Nb", "O", "O", "Nb", "Nb", "O", "O", "Nb", "Nb", "O", "O", "O", "O", "Nb", "Nb", "Nb", "Nb", "Nb", "Nb", "Nb", "O", "O", "O", "O", "Nb", "Nb", "Nb", "Nb", "O", "O", "O", "O", "O", "O", "O", "O", "Nb", "Nb", "Nb", "Nb", "Nb", "Nb", "Nb", "Nb", "O", "O", "O", "O", "Nb", "Nb", "Nb", "Nb", "O", "O", "O", "O", "O", "O", "O", "O", "Nb", "Nb", "Nb", "Nb"], "cartesian_positions_angstrom": [[4.148, 6.042, -17.067], [0.139, 6.042, -17.037], [6.158, 9.029, -16.905], [6.157, 3.058, -16.903], [2.15, 9.033, -16.901], [2.15, 3.054, -16.898], [4.158, 0.026, -16.84], [0.146, 0.025, -16.87], [4.154, 7.576, -15.591], [0.142, 7.592, -15.544], [4.157, 4.508, -15.592], [0.143, 4.496, -15.549], [2.146, 7.477, -15.577], [6.159, 7.476, -15.578], [6.16, 4.614, -15.572], [2.147, 4.612, -15.572], [4.165, 1.698, -15.434], [4.163, 10.382, -15.441], [0.152, 1.704, -15.4], [0.15, 10.382, -15.409], [6.181, 1.61, -15.436], [6.18, 10.476, -15.434], [2.15, 1.6, -15.418], [2.147, 10.486, -15.417], [4.133, 8.818, -13.979], [4.133, 3.268, -13.978], [0.121, 8.854, -13.944], [0.122, 3.234, -13.946], [0.101, 6.043, -13.532], [4.513, 0.036, -13.059], [8.057, 0.032, -12.959], [4.092, 7.58, -12.666], [4.094, 4.498, -12.66], [0.094, 7.645, -12.632], [0.094, 4.44, -12.634], [3.131, 11.963, -12.082], [6.241, 0.021, -11.456], [6.086, 7.952, -11.403], [6.09, 4.113, -11.404], [2.095, 7.955, -11.386], [2.095, 4.104, -11.391], [1.722, 12.025, -11.331], [6.03, 10.016, -9.919], [6.044, 2.054, -9.91], [1.944, 2.065, -9.854], [1.921, 9.975, -9.828], [2.057, 6.026, -9.752], [6.05, 6.032, -9.753], [4.014, 2.01, -8.369], [4.007, 10.042, -8.366], [7.992, 2.034, -8.279], [7.968, 10.012, -8.269], [0.036, 6.024, -8.237], [4.049, 6.025, -8.226], [4.012, 12.044, -7.04], [4.023, 8.062, -6.993], [8.014, 12.044, -6.996], [4.026, 3.988, -6.994], [8.028, 4.017, -6.96], [8.022, 8.029, -6.956], [6.004, 0.001, -5.711], [6.019, 4.005, -5.688], [6.014, 8.029, -5.685], [2.012, 0.001, -5.72], [2.022, 4.002, -5.696], [2.019, 8.034, -5.696], [6.018, 10.03, -4.14], [6.018, 2.006, -4.14], [6.018, 6.018, -4.14], [2.006, 10.03, -4.14], [2.006, 2.006, -4.14], [2.006, 6.018, -4.14], [0.0, 10.03, -2.588], [0.0, 2.006, -2.588], [0.0, 6.018, -2.588], [4.012, 10.03, -2.588], [4.012, 2.006, -2.588], [4.012, 6.018, -2.588], [0.0, 0.0, -1.294], [0.0, 4.012, -1.294], [0.0, 8.024, -1.294], [4.012, 12.035, -1.294], [4.012, 4.012, -1.294], [4.012, 8.024, -1.294], [6.018, 0.0, 0.0], [6.018, 4.012, 0.0], [6.018, 8.024, 0.0], [2.006, 0.0, 0.0], [2.006, 4.012, 0.0], [2.006, 8.024, 0.0], [6.018, 10.03, 1.552], [6.018, 2.006, 1.552], [6.018, 6.018, 1.552], [2.006, 10.03, 1.552], [2.006, 2.006, 1.552], [2.006, 6.018, 1.552], [0.0, 10.03, 3.104], [0.0, 2.006, 3.104], [0.0, 6.018, 3.104], [4.012, 10.03, 3.104], [4.012, 2.006, 3.104], [4.012, 6.018, 3.104], [0.0, 0.0, 4.398], [0.0, 4.012, 4.398], [0.0, 8.024, 4.398], [4.012, 12.035, 4.398], [4.012, 4.012, 4.398], [4.012, 8.024, 4.398], [6.018, -0.01, 5.639], [6.018, 4.078, 5.709], [6.018, 7.951, 5.721], [2.006, -0.018, 5.619], [2.006, 4.098, 5.713], [2.006, 7.932, 5.718], [2.005, 2.007, 7.118], [2.005, 10.01, 7.147], [6.016, 2.011, 7.16], [6.017, 10.02, 7.181], [6.015, 6.006, 7.444], [2.002, 6.014, 7.483], [0.02, 1.988, 8.64], [3.99, 1.989, 8.64], [3.993, 10.034, 8.672], [0.017, 10.034, 8.672], [4.034, 5.993, 9.105], [7.996, 5.998, 9.106], [0.02, 0.007, 9.94], [3.995, 0.007, 9.939], [4.02, 8.212, 10.218], [0.028, 3.773, 10.223], [8.013, 8.215, 10.223], [3.98, 3.772, 10.226], [6.019, 12.046, 11.228], [6.016, 3.022, 11.28], [2.007, 0.079, 11.249], [6.015, 8.896, 11.347], [2.007, 8.612, 11.411], [2.002, 3.366, 11.465], [6.023, 5.988, 12.078], [2.002, 10.654, 13.187], [6.016, 4.524, 13.333], [3.988, 10.547, 13.348], [0.017, 10.545, 13.347], [6.015, 1.43, 13.38], [6.014, 10.56, 13.363], [3.998, 1.524, 13.43], [0.009, 1.524, 13.429], [2.003, 1.699, 13.365], [6.017, 7.35, 13.427], [0.142, 7.379, 13.521], [3.868, 7.382, 13.522], [4.042, 4.5, 13.583], [7.989, 4.496, 13.592], [2.004, 7.683, 13.523], [0.025, 12.016, 14.77], [3.987, 12.018, 14.769], [3.998, 5.898, 14.808], [0.017, 5.898, 14.81], [2.003, 8.973, 14.863], [6.015, 8.985, 14.869], [6.014, 2.932, 14.91], [2.003, 2.915, 15.032], [6.017, 7.348, 16.275], [8.023, 10.488, 16.396], [4.011, 10.49, 16.395], [6.017, 1.354, 16.273], [6.017, 4.513, 16.315], [8.015, 1.406, 16.45], [4.016, 1.404, 16.452], [6.017, 10.55, 16.257], [2.007, 10.346, 16.421], [4.011, 7.444, 16.459], [-0.003, 7.446, 16.459], [4.009, 4.454, 16.476], [0.002, 4.452, 16.479], [2.005, 1.5, 16.506], [2.007, 4.312, 16.5], [2.005, 7.522, 16.496], [3.947, 2.938, 17.932], [3.949, 8.96, 17.9], [0.064, 2.938, 17.932], [0.064, 8.961, 17.901], [6.014, 11.966, 17.899], [6.015, 5.951, 17.925], [2.002, 11.938, 17.946], [2.002, 5.959, 17.946], [6.019, 10.548, 19.493], [6.019, 4.54, 19.538], [2.008, 10.357, 19.329], [2.008, 4.356, 19.353], [4.013, 1.436, 19.445], [4.015, 7.462, 19.45], [0.001, 1.438, 19.447], [0.0, 7.465, 19.451], [4.013, 10.47, 19.414], [4.013, 4.447, 19.455], [8.023, 10.468, 19.418], [8.022, 4.444, 19.456], [6.02, 1.34, 19.506], [6.021, 7.354, 19.537], [2.007, 1.526, 19.363], [2.008, 7.547, 19.362], [4.081, 11.96, 20.936], [4.082, 5.953, 20.974], [-0.068, 11.96, 20.939], [-0.066, 5.952, 20.974], [6.017, 8.942, 20.955], [6.016, 2.956, 20.959], [2.004, 8.924, 20.967], [2.004, 2.981, 20.968], [6.023, 7.341, 22.449], [6.02, 1.348, 22.374], [2.01, 7.486, 22.62], [2.006, 1.525, 22.514], [4.011, 10.422, 22.397], [4.011, 4.437, 22.465], [0.004, 10.416, 22.4], [0.009, 4.437, 22.467], [4.011, 7.469, 22.46], [4.009, 1.473, 22.391], [8.032, 7.468, 22.463], [8.027, 1.479, 22.394], [6.02, 10.541, 22.376], [6.022, 4.556, 22.454], [2.008, 10.37, 22.516], [2.011, 4.41, 22.627]]}, "structure_relaxed_in_r2scan": {"lattice_angstrom": [[8.024, 0.0, 0.0], [0.0, 12.035, 0.0], [-2.147, 5.964, 40.868]], "species": ["O", "O", "Nb", "Nb", "Nb", "Nb", "O", "O", "Nb", "Nb", "Nb", "Nb", "O", "O", "O", "O", "Nb", "Nb", "Nb", "Nb", "O", "O", "O", "O", "O", "O", "O", "O", "O", "Al", "Al", "Al", "Al", "Al", "Al", "O", "P", "P", "P", "P", "P", "P", "In", "In", "In", "In", "In", "In", "P", "P", "P", "P", "P", "P", "Al", "Al", "Al", "Al", "Al", "Al", "P", "P", "P", "P", "P", "P", "In", "In", "In", "In", "In", "In", "P", "P", "P", "P", "P", "P", "Al", "Al", "Al", "Al", "Al", "Al", "P", "P", "P", "P", "P", "P", "In", "In", "In", "In", "In", "In", "P", "P", "P", "P", "P", "P", "Al", "Al", "Al", "Al", "Al", "Al", "P", "P", "P", "P", "P", "P", "In", "In", "In", "In", "In", "In", "P", "P", "P", "P", "P", "P", "Al", "Al", "Al", "Al", "Al", "Al", "P", "P", "P", "P", "P", "P", "O", "Nb", "Nb", "O", "O", "Nb", "Nb", "O", "O", "Nb", "Nb", "O", "O", "O", "O", "Al", "Nb", "Nb", "Nb", "Nb", "O", "O", "O", "O", "Nb", "O", "O", "Nb", "Nb", "O", "O", "Nb", "Nb", "O", "O", "O", "O", "Nb", "Nb", "Nb", "Nb", "Nb", "Nb", "Nb", "O", "O", "O", "O", "Nb", "Nb", "Nb", "Nb", "O", "O", "O", "O", "O", "O", "O", "O", "Nb", "Nb", "Nb", "Nb", "Nb", "Nb", "Nb", "Nb", "O", "O", "O", "O", "Nb", "Nb", "Nb", "Nb", "O", "O", "O", "O", "O", "O", "O", "O", "Nb", "Nb", "Nb", "Nb"], "cartesian_positions_angstrom": [[4.149, 6.016, -17.04], [0.139, 6.018, -17.062], [6.157, 9.003, -16.909], [6.161, 3.033, -16.905], [2.147, 9.008, -16.906], [2.143, 3.029, -16.901], [4.155, 0.001, -16.842], [0.142, 0.003, -16.839], [4.15, 7.548, -15.553], [0.138, 7.548, -15.561], [4.15, 4.488, -15.554], [0.138, 4.489, -15.558], [2.144, 7.463, -15.57], [6.155, 7.462, -15.571], [6.155, 4.577, -15.571], [2.144, 4.575, -15.569], [4.16, 1.652, -15.421], [4.16, 10.388, -15.423], [0.146, 1.655, -15.402], [0.146, 10.382, -15.405], [6.168, 1.582, -15.442], [6.168, 10.455, -15.444], [2.151, 1.576, -15.432], [2.15, 10.46, -15.435], [4.137, 8.857, -13.978], [4.138, 3.185, -13.976], [0.12, 8.806, -13.986], [0.12, 3.233, -13.983], [0.096, 6.02, -13.497], [4.534, 0.006, -13.07], [8.159, 0.006, -12.999], [4.084, 7.65, -12.657], [4.085, 4.396, -12.658], [0.084, 7.629, -12.651], [0.084, 4.412, -12.65], [3.274, 11.994, -11.917], [6.322, 0.007, -11.526], [6.089, 7.945, -11.409], [6.089, 4.097, -11.408], [2.074, 7.962, -11.394], [2.076, 4.073, -11.395], [1.787, 12.025, -11.329], [6.036, 10.031, -9.947], [6.042, 2.014, -9.942], [1.926, 2.053, -9.833], [1.915, 9.973, -9.821], [2.054, 6.017, -9.77], [6.052, 6.021, -9.76], [4.017, 1.994, -8.381], [4.014, 10.043, -8.382], [7.971, 2.024, -8.279], [7.959, 10.01, -8.273], [0.038, 6.018, -8.243], [4.046, 6.018, -8.237], [4.009, 12.036, -7.04], [4.025, 8.058, -7.005], [8.011, 12.036, -6.994], [4.026, 3.978, -7.005], [8.022, 4.009, -6.964], [8.018, 8.025, -6.962], [6.001, 0.0, -5.707], [6.014, 4.008, -5.687], [6.012, 8.027, -5.685], [2.008, 0.0, -5.718], [2.021, 4.002, -5.7], [2.019, 8.034, -5.7], [6.018, 10.03, -4.14], [6.018, 2.006, -4.14], [6.018, 6.018, -4.14], [2.006, 10.03, -4.14], [2.006, 2.006, -4.14], [2.006, 6.018, -4.14], [0.0, 10.03, -2.588], [0.0, 2.006, -2.588], [0.0, 6.018, -2.588], [4.012, 10.03, -2.588], [4.012, 2.006, -2.588], [4.012, 6.018, -2.588], [0.0, 0.0, -1.294], [0.0, 4.012, -1.294], [0.0, 8.024, -1.294], [4.012, 12.035, -1.294], [4.012, 4.012, -1.294], [4.012, 8.024, -1.294], [6.018, 0.0, 0.0], [6.018, 4.012, 0.0], [6.018, 8.024, 0.0], [2.006, 0.0, 0.0], [2.006, 4.012, 0.0], [2.006, 8.024, 0.0], [6.018, 10.03, 1.552], [6.018, 2.006, 1.552], [6.018, 6.018, 1.552], [2.006, 10.03, 1.552], [2.006, 2.006, 1.552], [2.006, 6.018, 1.552], [0.0, 10.03, 3.104], [0.0, 2.006, 3.104], [0.0, 6.018, 3.104], [4.012, 10.03, 3.104], [4.012, 2.006, 3.104], [4.012, 6.018, 3.104], [0.0, 0.0, 4.398], [0.0, 4.012, 4.398], [0.0, 8.024, 4.398], [4.012, 12.035, 4.398], [4.012, 4.012, 4.398], [4.012, 8.024, 4.398], [6.018, -0.0, 5.653], [6.018, 4.079, 5.713], [6.018, 7.961, 5.731], [2.006, -0.018, 5.626], [2.006, 4.084, 5.711], [2.006, 7.946, 5.723], [2.006, 1.998, 7.121], [2.006, 10.018, 7.161], [6.018, 2.021, 7.164], [6.018, 10.028, 7.185], [6.018, 6.009, 7.43], [2.006, 6.008, 7.439], [0.023, 1.991, 8.652], [3.989, 1.991, 8.653], [3.997, 10.036, 8.688], [0.014, 10.037, 8.688], [4.02, 6.018, 9.07], [8.015, 6.017, 9.07], [-0.007, 0.009, 9.944], [4.019, 0.009, 9.944], [4.013, 8.202, 10.224], [0.034, 3.822, 10.174], [8.022, 8.202, 10.223], [3.979, 3.823, 10.174], [6.018, 12.02, 11.26], [6.018, 3.117, 11.22], [2.006, 0.106, 11.241], [6.018, 8.771, 11.366], [2.005, 8.61, 11.409], [2.006, 3.353, 11.444], [6.018, 5.99, 12.096], [2.006, 10.676, 13.168], [6.018, 4.452, 13.23], [3.997, 10.519, 13.38], [0.016, 10.519, 13.381], [6.018, 1.47, 13.298], [6.018, 10.522, 13.261], [4.009, 1.575, 13.44], [0.004, 1.575, 13.44], [2.006, 1.767, 13.361], [6.018, 7.397, 13.426], [0.125, 7.417, 13.544], [3.888, 7.416, 13.544], [4.08, 4.533, 13.588], [7.956, 4.533, 13.588], [2.006, 7.701, 13.511], [0.014, 12.034, 14.77], [4.0, 12.034, 14.771], [3.952, 5.914, 14.84], [0.06, 5.914, 14.84], [2.006, 8.981, 14.855], [6.018, 8.994, 14.891], [6.018, 2.972, 14.904], [2.007, 2.944, 15.025], [6.018, 7.458, 16.368], [8.026, 10.518, 16.378], [4.01, 10.518, 16.378], [6.018, 1.47, 16.317], [6.018, 4.46, 16.399], [8.021, 1.424, 16.42], [4.016, 1.424, 16.42], [6.018, 10.474, 16.323], [2.006, 10.416, 16.304], [4.01, 7.448, 16.456], [0.003, 7.448, 16.456], [4.012, 4.459, 16.471], [0.001, 4.459, 16.471], [2.006, 1.463, 16.426], [2.007, 4.373, 16.454], [2.007, 7.509, 16.436], [4.016, 2.944, 17.905], [4.006, 8.99, 17.869], [-0.003, 2.945, 17.905], [0.007, 8.989, 17.87], [6.018, 11.99, 17.878], [6.018, 5.972, 17.908], [2.006, 11.949, 17.901], [2.006, 5.965, 17.922], [6.018, 10.486, 19.365], [6.018, 4.484, 19.411], [2.006, 10.459, 19.367], [2.007, 4.444, 19.389], [4.015, 1.444, 19.395], [4.013, 7.482, 19.404], [-0.002, 1.444, 19.395], [0.0, 7.482, 19.404], [4.013, 10.475, 19.38], [4.013, 4.456, 19.421], [8.023, 10.475, 19.379], [8.024, 4.456, 19.421], [6.018, 1.448, 19.382], [6.018, 7.464, 19.406], [2.006, 1.447, 19.379], [2.007, 7.476, 19.397], [4.016, 11.976, 20.877], [4.022, 5.971, 20.923], [-0.005, 11.975, 20.877], [-0.009, 5.971, 20.923], [6.018, 8.952, 20.903], [6.018, 2.986, 20.91], [2.007, 8.947, 20.914], [2.007, 2.976, 20.91], [6.02, 7.425, 22.498], [6.019, 1.453, 22.382], [2.009, 7.427, 22.507], [2.005, 1.442, 22.39], [4.013, 10.45, 22.341], [4.015, 4.438, 22.385], [-0.001, 10.449, 22.342], [0.002, 4.44, 22.388], [4.015, 7.496, 22.388], [4.012, 1.472, 22.34], [8.025, 7.495, 22.391], [8.023, 1.473, 22.342], [6.019, 10.478, 22.38], [6.02, 4.511, 22.503], [2.005, 10.483, 22.385], [2.009, 4.5, 22.512]]}}, {"contact_face": "(110)", "contact_strains_percent": [0.9, -4.9], "area_angstrom2": 96.6, "formula": "Al30In24Nb50O61P54", "electron_barrier_eV": 1.2, "hole_barrier_eV": 1.03, "interface_energy_J_per_m2": 0.05, "rough_electron_barriers_at_the_semiconductors_upper_and_lower_faces_from_the_field_in_its_middle_eV": [1.35, 1.06], "k_mesh": [6, 2, 1], "largest_force_eV_per_angstrom": 0.087, "relaxation_settled": true, "thickest_mixed_layer_angstrom": 1.9, "contact_atoms": 111, "contact_atoms_over_3.6_angstrom_from_the_semiconductors": 73, "structure_from_the_learned_potential": {"lattice_angstrom": [[4.012, 4.012, 0.0], [-12.035, 12.035, 0.0], [3.423, -6.063, 40.802]], "species": ["O", "O", "O", "Nb", "O", "Nb", "Nb", "Nb", "Nb", "O", "Nb", "Nb", "O", "O", "Nb", "Nb", "O", "Nb", "Nb", "O", "O", "Nb", "O", "O", "Al", "O", "O", "O", "O", "O", "Al", "P", "Al", "Al", "Al", "Al", "O", "P", "P", "P", "P", "P", "In", "In", "In", "In", "In", "In", "P", "P", "P", "P", "P", "P", "Al", "Al", "Al", "Al", "Al", "Al", "P", "P", "P", "P", "P", "P", "In", "In", "In", "In", "In", "In", "P", "P", "P", "P", "P", "P", "Al", "Al", "Al", "Al", "Al", "Al", "P", "P", "P", "P", "P", "P", "In", "In", "In", "In", "In", "In", "P", "P", "P", "P", "P", "P", "Al", "Al", "Al", "Al", "Al", "Al", "P", "P", "P", "P", "P", "P", "In", "In", "In", "In", "In", "In", "P", "P", "P", "P", "P", "P", "Al", "Al", "Al", "Al", "Al", "Al", "P", "P", "P", "P", "P", "P", "O", "Nb", "Nb", "Nb", "O", "O", "Nb", "Nb", "O", "O", "O", "O", "Nb", "O", "O", "O", "O", "Nb", "O", "O", "O", "Nb", "O", "Nb", "Nb", "Nb", "O", "Nb", "Nb", "O", "Nb", "O", "O", "O", "O", "O", "O", "Nb", "Nb", "Nb", "Nb", "O", "O", "O", "O", "O", "O", "O", "O", "Nb", "Nb", "Nb", "Nb", "Nb", "Nb", "Nb", "Nb", "O", "O", "O", "O", "Nb", "Nb", "Nb", "Nb", "O", "O", "O", "O", "O", "O", "O", "O", "Nb", "Nb", "Nb", "Nb", "Nb", "Nb", "Nb", "Nb"], "cartesian_positions_angstrom": [[-0.3, 2.75, -16.924], [-3.31, 5.818, -16.888], [-9.279, 11.78, -16.855], [0.257, 6.272, -16.895], [-6.259, 8.754, -16.777], [-5.695, 12.22, -16.768], [3.177, 3.38, -16.794], [-2.864, 9.258, -16.652], [0.704, 3.865, -15.533], [-0.805, 5.217, -15.505], [-4.366, 4.74, -15.444], [-7.313, 7.696, -15.362], [-2.761, 3.322, -15.479], [-9.822, 14.258, -15.41], [-8.185, 12.764, -15.351], [-2.114, 6.747, -15.357], [-5.786, 6.283, -15.327], [-10.158, 10.696, -15.293], [-1.466, 1.79, -15.387], [-8.725, 9.285, -15.302], [-6.787, 11.285, -15.304], [-5.281, 9.908, -15.262], [0.223, 0.342, -15.301], [-3.766, 8.261, -14.863], [1.188, 1.352, -14.166], [-7.332, 13.912, -13.925], [-0.949, 7.556, -13.911], [1.538, 4.842, -13.9], [-4.354, 10.932, -13.723], [-3.724, 5.896, -13.458], [-3.944, 7.651, -13.117], [-9.422, 11.877, -13.126], [0.811, 3.676, -12.749], [-4.191, 4.373, -12.548], [-4.241, 12.039, -12.389], [-8.038, 13.555, -12.358], [-0.813, 4.114, -12.296], [-6.006, 8.237, -11.711], [-2.231, 8.16, -11.372], [-2.121, 3.874, -11.371], [2.574, 3.3, -11.278], [-6.133, 12.567, -11.179], [-6.084, 10.258, -9.918], [2.136, 5.69, -9.93], [-6.093, 6.214, -9.918], [-2.052, 6.021, -9.89], [-10.012, 10.64, -9.622], [-9.988, 13.47, -9.611], [0.022, 5.972, -8.433], [-4.059, 10.115, -8.363], [-4.071, 6.052, -8.374], [-7.955, 10.068, -8.244], [-0.021, 1.96, -8.241], [-7.983, 14.025, -8.132], [-0.016, 8.007, -7.084], [-4.009, 8.056, -7.053], [-0.047, 4.015, -7.03], [-7.987, 8.055, -6.993], [-8.073, 16.031, -6.901], [-7.928, 12.04, -6.896], [-5.931, 12.034, -5.645], [-10.01, 12.031, -5.677], [-2.004, 8.019, -5.749], [-5.982, 8.023, -5.711], [1.931, 4.015, -5.674], [-2.049, 4.02, -5.732], [-6.018, 10.03, -4.14], [-6.018, 14.041, -4.14], [-2.006, 6.018, -4.14], [-2.006, 10.03, -4.14], [-10.03, 14.041, -4.14], [2.006, 6.018, -4.14], [-4.012, 10.03, -2.588], [-8.024, 10.03, -2.588], [0.0, 6.018, -2.588], [-4.012, 6.018, -2.588], [-8.024, 14.041, -2.588], [0.0, 2.006, -2.588], [-4.012, 12.035, -1.294], [-8.024, 12.035, -1.294], [0.0, 8.024, -1.294], [-4.012, 8.024, -1.294], [0.0, 0.0, -1.294], [0.0, 4.012, -1.294], [-6.018, 12.035, 0.0], [-10.03, 12.035, 0.0], [-2.006, 8.024, 0.0], [-6.018, 8.024, 0.0], [2.006, 4.012, 0.0], [-2.006, 4.012, 0.0], [-6.018, 10.03, 1.552], [-6.018, 14.041, 1.552], [-2.006, 6.018, 1.552], [-2.006, 10.03, 1.552], [-10.03, 14.041, 1.552], [2.006, 6.018, 1.552], [-4.012, 10.03, 3.104], [-8.024, 10.03, 3.104], [0.0, 6.018, 3.104], [-4.012, 6.018, 3.104], [-8.024, 14.041, 3.104], [0.0, 2.006, 3.104], [-4.012, 12.035, 4.398], [-8.024, 12.035, 4.398], [0.0, 8.024, 4.398], [-4.012, 8.024, 4.398], [0.0, 0.0, 4.398], [0.0, 4.012, 4.398], [-5.998, 12.008, 5.664], [-10.008, 12.059, 5.65], [-2.005, 7.986, 5.733], [-5.998, 8.02, 5.737], [1.98, 4.008, 5.66], [-2.042, 4.016, 5.707], [-9.889, 10.033, 7.142], [1.987, 2.017, 7.224], [1.792, 5.99, 7.224], [-5.929, 10.063, 7.294], [-5.946, 5.986, 7.297], [-2.081, 5.98, 7.34], [-0.145, 1.935, 8.605], [-7.895, 14.132, 8.596], [-7.974, 10.134, 8.808], [-3.922, 10.094, 8.855], [-0.119, 5.87, 8.949], [-4.03, 5.925, 9.0], [-0.015, 0.012, 9.964], [-7.971, 12.245, 9.983], [-0.183, 3.725, 10.138], [-3.942, 8.056, 10.159], [-7.88, 8.151, 10.14], [-0.037, 7.846, 10.344], [-10.03, 12.925, 11.11], [1.975, 3.175, 11.114], [-5.971, 12.19, 11.209], [-2.064, 3.256, 11.546], [-2.086, 8.051, 11.572], [-5.803, 8.483, 11.661], [-7.896, 13.985, 13.062], [-5.78, 10.724, 13.067], [-3.493, 9.012, 13.235], [2.374, 5.7, 13.408], [-3.899, 11.025, 13.439], [0.088, 2.107, 13.476], [-9.814, 14.007, 13.486], [-6.15, 7.862, 14.049], [-10.386, 12.227, 14.266], [2.383, 3.811, 14.265], [-7.047, 9.686, 14.316], [-6.203, 12.228, 14.43], [-6.853, 14.284, 14.598], [-2.02, 9.822, 14.65], [-4.023, 7.76, 14.728], [1.401, 6.533, 14.766], [-0.816, 4.726, 14.958], [-9.044, 15.01, 16.136], [-6.338, 8.138, 16.258], [-1.387, 7.27, 16.346], [-3.363, 5.168, 16.349], [-10.87, 12.813, 16.174], [-4.384, 10.228, 16.311], [0.052, 5.725, 16.339], [-1.776, 3.77, 16.338], [-7.796, 9.746, 16.252], [-9.35, 11.103, 16.236], [-2.932, 8.671, 16.346], [-4.766, 6.641, 16.331], [-0.296, 2.208, 16.366], [-5.829, 11.683, 16.318], [-7.404, 13.379, 16.346], [1.63, 4.374, 16.553], [-1.861, 9.707, 17.833], [-4.826, 12.712, 17.774], [-7.902, 15.788, 17.746], [1.109, 6.766, 17.889], [-5.413, 9.234, 17.746], [-8.306, 12.166, 17.657], [0.531, 3.324, 17.833], [-2.326, 6.188, 17.768], [-6.379, 8.217, 19.355], [-9.377, 11.249, 19.269], [-0.372, 2.21, 19.417], [-3.36, 5.225, 19.408], [-4.392, 10.227, 19.35], [-7.415, 13.244, 19.284], [1.613, 4.228, 19.431], [-1.386, 7.226, 19.406], [-2.83, 8.768, 19.425], [-5.929, 11.707, 19.257], [-8.853, 14.821, 19.378], [0.076, 5.7, 19.317], [-4.904, 6.671, 19.406], [-7.836, 9.778, 19.224], [-10.94, 12.706, 19.37], [-1.834, 3.761, 19.311], [-3.882, 7.736, 20.895], [-6.885, 10.739, 20.834], [-9.907, 13.762, 20.848], [-0.875, 4.712, 20.945], [-3.295, 11.157, 20.883], [-6.468, 14.342, 20.798], [2.711, 5.15, 20.92], [-0.434, 8.301, 20.924], [-4.37, 10.235, 22.414], [-7.384, 13.246, 22.306], [1.598, 4.16, 22.48], [-1.362, 7.203, 22.425], [-6.347, 8.245, 22.399], [-9.377, 11.246, 22.3], [-0.373, 2.195, 22.484], [-3.352, 5.217, 22.441], [-4.914, 6.676, 22.363], [-7.832, 9.768, 22.423], [-10.931, 12.711, 22.355], [-1.821, 3.737, 22.573], [-2.826, 8.761, 22.388], [-5.924, 11.697, 22.456], [-8.857, 14.801, 22.323], [0.116, 5.643, 22.55]]}, "structure_relaxed_in_r2scan": {"lattice_angstrom": [[4.012, 4.012, 0.0], [-12.035, 12.035, 0.0], [3.557, -6.069, 40.773]], "species": ["O", "O", "O", "Nb", "O", "Nb", "Nb", "Nb", "Nb", "O", "Nb", "Nb", "O", "O", "Nb", "Nb", "O", "Nb", "Nb", "O", "O", "Nb", "O", "O", "Al", "O", "O", "O", "O", "O", "Al", "P", "Al", "Al", "Al", "Al", "O", "P", "P", "P", "P", "P", "In", "In", "In", "In", "In", "In", "P", "P", "P", "P", "P", "P", "Al", "Al", "Al", "Al", "Al", "Al", "P", "P", "P", "P", "P", "P", "In", "In", "In", "In", "In", "In", "P", "P", "P", "P", "P", "P", "Al", "Al", "Al", "Al", "Al", "Al", "P", "P", "P", "P", "P", "P", "In", "In", "In", "In", "In", "In", "P", "P", "P", "P", "P", "P", "Al", "Al", "Al", "Al", "Al", "Al", "P", "P", "P", "P", "P", "P", "In", "In", "In", "In", "In", "In", "P", "P", "P", "P", "P", "P", "Al", "Al", "Al", "Al", "Al", "Al", "P", "P", "P", "P", "P", "P", "O", "Nb", "Nb", "Nb", "O", "O", "Nb", "Nb", "O", "O", "O", "O", "Nb", "O", "O", "O", "O", "Nb", "O", "O", "O", "Nb", "O", "Nb", "Nb", "Nb", "O", "Nb", "Nb", "O", "Nb", "O", "O", "O", "O", "O", "O", "Nb", "Nb", "Nb", "Nb", "O", "O", "O", "O", "O", "O", "O", "O", "Nb", "Nb", "Nb", "Nb", "Nb", "Nb", "Nb", "Nb", "O", "O", "O", "O", "Nb", "Nb", "Nb", "Nb", "O", "O", "O", "O", "O", "O", "O", "O", "Nb", "Nb", "Nb", "Nb", "Nb", "Nb", "Nb", "Nb"], "cartesian_positions_angstrom": [[-0.396, 2.766, -16.957], [-3.361, 5.79, -16.915], [-9.4, 11.829, -16.898], [0.15, 6.329, -16.926], [-6.333, 8.785, -16.813], [-5.853, 12.281, -16.79], [3.133, 3.33, -16.789], [-2.922, 9.199, -16.641], [0.607, 3.864, -15.513], [-0.882, 5.256, -15.536], [-4.417, 4.792, -15.434], [-7.398, 7.774, -15.372], [-2.846, 3.347, -15.503], [-9.94, 14.275, -15.424], [-8.278, 12.779, -15.372], [-2.231, 6.745, -15.364], [-5.87, 6.311, -15.371], [-10.325, 10.716, -15.357], [-1.536, 1.824, -15.39], [-8.854, 9.311, -15.371], [-6.887, 11.282, -15.342], [-5.408, 9.889, -15.227], [0.135, 0.363, -15.334], [-3.816, 8.245, -14.834], [1.074, 1.387, -14.144], [-7.441, 13.929, -13.944], [-1.038, 7.597, -13.954], [1.492, 4.853, -13.921], [-4.417, 10.898, -13.78], [-3.815, 5.884, -13.429], [-4.019, 7.638, -13.067], [-9.504, 11.911, -13.161], [0.762, 3.706, -12.74], [-4.249, 4.347, -12.549], [-4.147, 12.19, -12.594], [-8.032, 13.533, -12.34], [-0.82, 4.224, -12.232], [-5.995, 8.183, -11.634], [-2.258, 8.105, -11.361], [-2.149, 3.865, -11.374], [2.546, 3.282, -11.304], [-6.065, 12.59, -11.275], [-6.07, 10.292, -9.957], [2.15, 5.673, -9.934], [-6.11, 6.183, -9.894], [-2.086, 5.989, -9.848], [-9.996, 10.614, -9.64], [-9.993, 13.438, -9.612], [0.033, 5.959, -8.439], [-4.081, 10.109, -8.349], [-4.094, 6.028, -8.331], [-7.938, 10.075, -8.252], [-0.017, 1.95, -8.236], [-7.981, 14.022, -8.146], [-0.013, 7.99, -7.067], [-4.024, 8.054, -7.042], [-0.04, 4.007, -7.029], [-7.993, 8.058, -6.999], [-8.069, 16.018, -6.906], [-7.932, 12.04, -6.903], [-5.938, 12.037, -5.648], [-10.011, 12.033, -5.677], [-2.012, 8.016, -5.744], [-5.995, 8.024, -5.704], [1.938, 4.014, -5.677], [-2.04, 4.015, -5.728], [-6.018, 10.03, -4.14], [-6.018, 14.041, -4.14], [-2.006, 6.018, -4.14], [-2.006, 10.03, -4.14], [-10.03, 14.041, -4.14], [2.006, 6.018, -4.14], [-4.012, 10.03, -2.588], [-8.024, 10.03, -2.588], [0.0, 6.018, -2.588], [-4.012, 6.018, -2.588], [-8.024, 14.041, -2.588], [0.0, 2.006, -2.588], [-4.012, 12.035, -1.294], [-8.024, 12.035, -1.294], [0.0, 8.024, -1.294], [-4.012, 8.024, -1.294], [0.0, 0.0, -1.294], [0.0, 4.012, -1.294], [-6.018, 12.035, 0.0], [-10.03, 12.035, 0.0], [-2.006, 8.024, 0.0], [-6.018, 8.024, 0.0], [2.006, 4.012, 0.0], [-2.006, 4.012, 0.0], [-6.018, 10.03, 1.552], [-6.018, 14.041, 1.552], [-2.006, 6.018, 1.552], [-2.006, 10.03, 1.552], [-10.03, 14.041, 1.552], [2.006, 6.018, 1.552], [-4.012, 10.03, 3.104], [-8.024, 10.03, 3.104], [0.0, 6.018, 3.104], [-4.012, 6.018, 3.104], [-8.024, 14.041, 3.104], [0.0, 2.006, 3.104], [-4.012, 12.035, 4.398], [-8.024, 12.035, 4.398], [0.0, 8.024, 4.398], [-4.012, 8.024, 4.398], [0.0, 0.0, 4.398], [0.0, 4.012, 4.398], [-6.0, 12.018, 5.666], [-10.01, 12.061, 5.654], [-2.004, 7.985, 5.73], [-6.0, 8.022, 5.735], [1.982, 4.02, 5.663], [-2.041, 4.02, 5.708], [-9.892, 10.038, 7.147], [1.988, 2.025, 7.21], [1.803, 6.0, 7.23], [-5.932, 10.065, 7.278], [-5.934, 5.985, 7.284], [-2.073, 5.984, 7.34], [-0.129, 1.958, 8.607], [-7.906, 14.147, 8.599], [-7.97, 10.137, 8.8], [-3.919, 10.085, 8.83], [-0.109, 5.891, 8.945], [-4.027, 5.952, 8.998], [-0.023, 0.034, 9.963], [-7.995, 12.245, 9.959], [-0.172, 3.752, 10.137], [-3.905, 8.09, 10.169], [-7.867, 8.128, 10.104], [-0.012, 7.873, 10.33], [-10.04, 12.943, 11.107], [1.985, 3.172, 11.109], [-5.964, 12.175, 11.159], [-2.044, 3.286, 11.538], [-2.064, 8.087, 11.576], [-5.851, 8.472, 11.627], [-7.852, 13.944, 13.016], [-5.723, 10.732, 13.011], [-3.469, 9.09, 13.223], [2.443, 5.728, 13.413], [-3.885, 11.116, 13.471], [0.156, 2.147, 13.5], [-9.76, 14.024, 13.482], [-6.076, 7.809, 13.981], [-10.323, 12.177, 14.222], [2.459, 3.874, 14.197], [-6.905, 9.693, 14.34], [-6.206, 12.233, 14.435], [-6.837, 14.287, 14.559], [-1.952, 9.836, 14.605], [-3.969, 7.818, 14.75], [1.429, 6.557, 14.742], [-0.776, 4.728, 14.912], [-8.996, 15.034, 16.111], [-6.306, 8.105, 16.28], [-1.328, 7.285, 16.339], [-3.32, 5.176, 16.348], [-10.778, 12.852, 16.148], [-4.308, 10.232, 16.297], [0.106, 5.718, 16.295], [-1.712, 3.758, 16.309], [-7.758, 9.726, 16.205], [-9.27, 11.113, 16.2], [-2.834, 8.668, 16.324], [-4.711, 6.636, 16.324], [-0.269, 2.218, 16.378], [-5.697, 11.709, 16.255], [-7.297, 13.421, 16.362], [1.65, 4.389, 16.545], [-1.809, 9.722, 17.835], [-4.783, 12.732, 17.776], [-7.871, 15.792, 17.786], [1.158, 6.776, 17.885], [-5.334, 9.174, 17.701], [-8.319, 12.262, 17.586], [0.618, 3.28, 17.846], [-2.319, 6.227, 17.755], [-6.315, 8.234, 19.328], [-9.307, 11.263, 19.246], [-0.313, 2.216, 19.417], [-3.311, 5.232, 19.39], [-4.346, 10.224, 19.319], [-7.359, 13.242, 19.266], [1.676, 4.232, 19.421], [-1.336, 7.223, 19.387], [-2.823, 8.737, 19.331], [-5.839, 11.771, 19.283], [-8.822, 14.766, 19.301], [0.175, 5.745, 19.355], [-4.824, 6.711, 19.344], [-7.838, 9.75, 19.274], [-10.815, 12.721, 19.267], [-1.83, 3.727, 19.355], [-3.831, 7.744, 20.856], [-6.838, 10.747, 20.796], [-9.86, 13.763, 20.83], [-0.814, 4.731, 20.918], [-3.331, 11.25, 20.824], [-6.332, 14.272, 20.786], [2.686, 5.236, 20.896], [-0.324, 8.237, 20.905], [-4.349, 10.232, 22.356], [-7.348, 13.26, 22.266], [1.631, 4.177, 22.449], [-1.339, 7.212, 22.388], [-6.312, 8.26, 22.354], [-9.331, 11.264, 22.278], [-0.313, 2.225, 22.447], [-3.31, 5.232, 22.403], [-4.843, 6.726, 22.352], [-7.836, 9.722, 22.316], [-10.868, 12.761, 22.366], [-1.824, 3.699, 22.425], [-2.831, 8.754, 22.381], [-5.817, 11.744, 22.317], [-8.869, 14.79, 22.339], [0.212, 5.722, 22.442]]}}], "notes_on_the_results": {"notes": ["in 1 of its 2 cells the two crystals have mixed, so the interface isn't abrupt: the barrier there is that of the mixed layer found, and not of the contact's own crystal and face, and the interface energy includes the heat of that reaction, as far as this thin cell and short search let it go", "the search could add or remove atoms at the chemical potentials given, as if from a reservoir, and the interface energy includes what that gained; had the two crystals been their only source, with pure elements left over or the alloy's proportions shifted, the same cells would give 1.70 J/m², or less if those elements reacted in turn", "along (001) this ordered alloy is a stack of pure planes, and the search tried only three of each face's four endings, so which parent compound's layer meets the contact, and a surplus of up to a plane, may come from that limit or from only a slight preference"]}, "run_times": ["structure search with the learned potential PET-MAD, 5 runs (153 to 226 atoms): 490 to 974 s each on 16 vCPUs (AMD EPYC, Intel Xeon).", "r²SCAN relaxation in our DFT code, 2 runs (219 to 226 atoms): 721 to 764 s each on 16 vCPUs (AMD EPYC).", "r²SCAN single point in our DFT code (226 atoms): 930 s on 16 vCPUs (AMD EPYC).", "r²SCAN single point in our DFT code (219 atoms): 133 s on 60 vCPUs (AMD EPYC)."]}